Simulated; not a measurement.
{"material": "amorphous SiO₂/largely crystalline HfO₂ with an oxide layer of 75% Lu and 25% La", "family": "dipole layers between amorphous silica and largely crystalline hafnia", "design": {"dopant": "La", "codopant": "Lu", "share": 75}, "added_cations_1e14_per_cm2": {"La": 1.81, "Lu": 5.44}, "method": "Learned potentials made this structure. NEP89 quenched the two films, and PET-MAD relaxed them, and then, with every mass set to 25 u, melted the middle of the stack at 5000 K, held it at 3200 K for 4.5 ps, cooled it to 1400 K in 9 ps and then to 100 K, and relaxed it. r²SCAN at 500 eV (PAW, Γ point, dipole correction) then relaxed it for up to 12 steps, towards 0.12 eV/Å. Atoms tagged 0 stayed where the potentials put them, and those tagged 2 moved as one body. The undoped stacks' and crystalline oxides' values were calculated beforehand in the DFT code, with the same PAW files. A threshold shift is the vacuum step of a blank, which is the same stack with a layer of HfO₂, less this stack's.", "check_against_measurements": "This method missed its check: for six elements, differences between mean shifts were 0.32 V off, where 0.25 was allowed and predicting no change gives 0.44. That supports a large change's direction, and not its size. The other quantities are unchecked. No measured shift was compared for Lu.", "limits": "There is no silicon channel, gate metal or fixed charge, and the layer was put at the interface by hand. The potentials have no explicit long-range electrostatics. PET-MAD's energies favour large dipoles more than r²SCAN's do, so it probably exaggerates differences between layers. The slab's free faces can set its gap. The melt's height is fixed by an assumed volume for each oxide, which the added thickness mostly repeats.", "note": "This is one small glass. Its step scatters from glass to glass by 0.6 to 1.2 V, depending on the layer, so only the mean of many is a prediction. A state's shares are as the DFT code divides it among the atoms, and another division would give other shares.", "zero_of_the_shifts": "The blank only adds HfO₂ to HfO₂, which should shift nothing, yet its vacuum step lies 0.26 ± 0.05 V from that of the stack with no layer, for an unknown cause. So the zero of these shifts is unsure by about that much, and those from the blank were mostly more negative than the measured ones.", "threshold_shift_of_all_cells_V": {"mean": -0.294, "standard_error": 0.073, "cells": 128, "mean_from_the_stack_with_no_layer": -0.029}, "r2SCAN": {"vacuum_step_hafnia_less_silica_eV": -1.044, "slab_gap_eV": 4.512, "highest_filled_state_shares": {"O": 0.94, "Si": 0.0, "Hf": 0.04, "La": 0.01, "Lu": 0.01}, "lowest_empty_state_shares": {"O": 0.53, "Si": 0.04, "Hf": 0.21, "La": 0.14, "Lu": 0.08}, "threshold_shift_V": 0.128, "largest_force_left_eV_per_angstrom": 0.999, "dopants": {"La": {"effective_coordination_number": 6.15, "oxygen_bond_angstrom": 2.414, "share_of_its_oxygens_on_Si": 0.38, "share_of_its_oxygens_on_Hf": 0.77}, "Lu": {"effective_coordination_number": 5.13, "oxygen_bond_angstrom": 2.213, "share_of_its_oxygens_on_Si": 0.59, "share_of_its_oxygens_on_Hf": 0.52}}, "Si_O_Si_bridges": 40, "oxygens_on_one_Si": 16, "O_O_bonds": 0}, "structure_from_the_learned_potentials": {"cell_angstrom": [10.5, 10.5, 30.0], "elements": "O O O O O O O O O O Si O O Si O Si O Si Si Si O O Si O Si Si O O O O O O O O O Si Si Si Si O O O O Si Si Si Si O O O O O O Si O Si Si Si O Si Si O O O Si O O O O O O O O O Hf O O Hf O O O O Hf Hf O Hf Hf O O O O O O O Hf Hf Hf O O O Hf O O O O Hf O O O O O Hf Hf O O O O Hf O O O Hf Hf O O Hf Hf O O O Hf O Hf O O Hf Hf O Hf O Hf O O O La Lu O O Lu O O O Lu O O Lu O O O O O La Lu Lu", "tags": "11111101011001100110110011000111111010000000110010101101010001010100000021221212222211112112111112211221111222121222221121212211222221111121221111111111111111111111", "positions_angstrom": [[2.428, 3.221, 16.686], [5.723, 9.897, 14.385], [8.369, 9.498, 10.336], [10.294, 0.326, 11.34], [6.697, 3.161, 13.157], [7.916, 0.451, 12.516], [4.453, 9.65, 7.131], [2.763, 5.776, 17.13], [8.537, 1.467, 6.682], [9.093, 6.358, 11.601], [1.91, 4.275, 10.309], [7.376, 3.233, 5.37], [0.946, 4.693, 7.371], [1.641, 4.594, 17.153], [5.924, 10.467, 10.899], [6.876, 3.673, 9.293], [5.668, 2.308, 6.894], [3.577, 2.741, 15.625], [9.499, 0.84, 12.687], [7.638, 4.477, 6.41], [7.785, 4.504, 10.411], [6.946, 2.12, 9.795], [7.037, 1.801, 6.155], [3.736, 7.984, 9.19], [9.728, 9.117, 14.744], [9.814, 10.114, 9.904], [4.227, 7.091, 6.783], [0.634, 2.072, 6.963], [2.06, 8.692, 7.265], [7.003, 8.567, 12.406], [2.714, 3.846, 11.656], [2.932, 5.436, 9.617], [5.743, 8.435, 16.632], [10.053, 0.009, 13.972], [8.538, 4.856, 13.873], [10.15, 5.696, 7.395], [6.648, 8.622, 14.006], [1.544, 3.213, 7.701], [5.978, 0.838, 9.542], [6.539, 0.26, 5.778], [0.088, 8.867, 9.097], [5.784, 6.479, 8.76], [7.687, 3.846, 7.908], [4.573, 2.698, 8.02], [2.964, 4.421, 13.194], [4.334, 6.484, 9.705], [0.469, 8.68, 7.515], [9.09, 5.178, 6.27], [4.998, 6.28, 11.136], [5.279, 3.87, 8.935], [6.235, 7.077, 14.178], [10.352, 9.984, 6.739], [0.359, 4.728, 10.79], [7.296, 9.839, 11.488], [9.738, 0.863, 8.87], [8.186, 3.298, 13.84], [5.798, 6.813, 7.153], [9.314, 5.333, 10.417], [4.536, 1.378, 8.976], [9.944, 0.983, 7.269], [3.575, 8.362, 7.601], [4.382, 5.153, 13.554], [6.461, 5.6, 6.324], [5.096, 3.322, 15.913], [6.073, 9.755, 6.994], [3.031, 3.082, 14.142], [9.519, 5.755, 8.888], [6.605, 8.215, 6.842], [3.15, 3.108, 7.36], [6.627, 10.364, 8.41], [1.504, 2.949, 9.288], [10.481, 7.232, 6.998], [4.554, 1.23, 22.813], [6.334, 7.763, 20.675], [1.052, 7.951, 24.203], [1.049, 9.205, 22.62], [7.873, 2.669, 15.347], [6.301, 5.366, 23.102], [2.642, 0.216, 17.398], [1.054, 6.479, 22.815], [6.3, 3.992, 24.573], [8.048, 9.207, 22.62], [9.802, 5.368, 23.103], [4.554, 2.699, 24.204], [4.542, 7.423, 18.913], [8.078, 8.84, 20.506], [1.479, 9.084, 17.222], [9.851, 5.02, 20.829], [8.051, 6.482, 22.812], [6.327, 0.608, 16.947], [3.074, 8.541, 16.162], [1.055, 3.953, 22.623], [8.067, 8.94, 14.894], [1.356, 7.596, 18.594], [2.939, 6.236, 19.285], [1.003, 8.834, 20.551], [6.262, 1.028, 19.234], [2.804, 1.552, 24.63], [2.801, 3.992, 24.581], [0.855, 10.065, 18.965], [8.018, 3.667, 20.52], [9.797, 1.553, 24.63], [2.804, 6.803, 24.631], [6.278, 5.668, 17.11], [7.869, 4.828, 18.852], [4.483, 10.019, 16.644], [2.802, 2.552, 20.806], [6.301, 9.243, 24.578], [8.052, 1.235, 22.804], [4.552, 6.481, 22.811], [2.819, 10.319, 20.867], [9.799, 0.117, 23.103], [4.55, 3.589, 20.556], [6.3, 6.8, 24.63], [9.802, 6.803, 24.629], [4.558, 9.206, 22.618], [4.549, 3.954, 22.622], [2.801, 0.117, 23.103], [9.811, 7.764, 20.467], [6.26, 10.315, 20.921], [1.051, 1.23, 22.82], [4.585, 8.852, 20.482], [4.553, 7.951, 24.202], [9.771, 10.256, 21.009], [2.802, 9.244, 24.572], [8.052, 2.701, 24.199], [2.746, 1.094, 19.28], [6.308, 2.501, 20.73], [8.052, 3.959, 22.617], [6.306, 1.55, 24.627], [8.051, 7.951, 24.204], [9.8, 3.994, 24.574], [6.304, 0.114, 23.102], [2.784, 7.776, 20.715], [9.701, 2.535, 20.776], [1.002, 3.587, 20.555], [6.258, 6.244, 19.14], [2.763, 5.089, 20.984], [1.052, 2.702, 24.207], [7.862, 7.618, 18.61], [2.803, 5.364, 23.107], [9.797, 9.244, 24.575], [4.567, 4.914, 19.079], [6.349, 5.082, 20.942], [4.565, 6.486, 15.811], [7.578, 9.182, 17.099], [0.194, 4.993, 16.628], [4.69, 10.073, 18.82], [10.275, 5.955, 13.338], [9.399, 2.418, 13.084], [1.725, 5.343, 13.591], [1.407, 4.706, 18.842], [9.725, 1.063, 19.31], [10.12, 9.29, 16.348], [7.849, 2.312, 18.71], [6.049, 1.564, 14.661], [7.991, 10.192, 18.967], [1.049, 2.145, 19.035], [10.389, 7.844, 14.124], [4.008, 1.167, 15.452], [4.521, 2.136, 18.951], [9.792, 6.156, 18.64], [6.959, 3.669, 17.077], [6.249, 5.517, 12.615]]}, "structure_after_r2SCAN": {"cell_angstrom": [10.5, 10.5, 30.0], "elements": "O O O O O O O O O O Si O O Si O Si O Si Si Si O O Si O Si Si O O O O O O O O O Si Si Si Si O O O O Si Si Si Si O O O O O O Si O Si Si Si O Si Si O O O Si O O O O O O O O O Hf O O Hf O O O O Hf Hf O Hf Hf O O O O O O O Hf Hf Hf O O O Hf O O O O Hf O O O O O Hf Hf O O O O Hf O O O Hf Hf O O Hf Hf O O O Hf O Hf O O Hf Hf O Hf O Hf O O O La Lu O O Lu O O O Lu O O Lu O O O O O La Lu Lu", "tags": "11111101011001100110110011000111111010000000110010101101010001010100000021221212222211112112111112211221111222121222221121212211222221111121221111111111111111111111", "positions_angstrom": [[1.916, 2.478, 16.08], [5.498, 9.337, 14.008], [8.317, 9.437, 10.187], [10.238, 0.154, 11.333], [6.567, 2.693, 12.909], [7.832, 0.06, 12.526], [4.453, 9.65, 7.131], [2.47, 4.993, 16.673], [8.537, 1.467, 6.682], [9.204, 6.161, 11.816], [1.904, 4.307, 10.191], [7.376, 3.233, 5.37], [0.946, 4.693, 7.371], [1.276, 3.91, 16.566], [5.891, 10.412, 10.865], [6.876, 3.673, 9.293], [5.668, 2.308, 6.894], [3.166, 2.015, 15.124], [9.41, 0.49, 12.687], [7.638, 4.477, 6.41], [7.764, 4.522, 10.42], [6.948, 2.116, 9.795], [7.037, 1.801, 6.155], [3.736, 7.984, 9.19], [9.447, 8.794, 14.77], [9.777, 10.078, 9.859], [4.227, 7.091, 6.783], [0.634, 2.072, 6.963], [2.06, 8.692, 7.265], [6.887, 8.225, 12.027], [2.758, 3.749, 11.416], [2.895, 5.466, 9.492], [5.333, 7.812, 16.226], [9.97, -0.474, 13.868], [8.336, 4.413, 13.767], [10.15, 5.696, 7.395], [6.47, 8.129, 13.595], [1.544, 3.213, 7.701], [5.978, 0.838, 9.542], [6.539, 0.26, 5.778], [0.088, 8.867, 9.097], [5.784, 6.479, 8.76], [7.687, 3.846, 7.908], [4.573, 2.698, 8.02], [2.88, 4.014, 12.998], [4.31, 6.456, 9.672], [0.469, 8.68, 7.515], [9.09, 5.178, 6.27], [4.908, 6.124, 11.098], [5.279, 3.87, 8.935], [6.098, 6.602, 13.834], [10.352, 9.984, 6.739], [0.402, 4.72, 10.689], [7.219, 9.617, 11.339], [9.738, 0.863, 8.87], [7.961, 2.857, 13.736], [5.798, 6.813, 7.153], [9.377, 5.338, 10.47], [4.536, 1.378, 8.976], [9.944, 0.983, 7.269], [3.575, 8.362, 7.601], [4.335, 4.601, 13.371], [6.461, 5.6, 6.324], [4.652, 2.576, 15.53], [6.073, 9.755, 6.994], [2.797, 2.516, 13.631], [9.519, 5.755, 8.888], [6.605, 8.215, 6.842], [3.15, 3.108, 7.36], [6.627, 10.364, 8.41], [1.504, 2.949, 9.288], [10.481, 7.232, 6.998], [4.111, 0.343, 22.334], [5.907, 6.948, 20.228], [0.609, 7.064, 23.724], [0.606, 8.318, 22.141], [7.514, 2.139, 15.161], [5.857, 4.479, 22.624], [2.177, -0.5, 16.854], [0.611, 5.592, 22.336], [5.857, 3.104, 24.094], [7.605, 8.32, 22.141], [9.358, 4.481, 22.624], [4.11, 1.812, 23.726], [4.123, 6.621, 18.446], [7.661, 8.015, 20.048], [1.04, 8.305, 16.677], [9.429, 4.171, 20.336], [7.608, 5.595, 22.334], [5.89, -0.035, 16.567], [2.725, 7.831, 15.727], [0.612, 3.066, 22.144], [7.88, 8.389, 14.534], [0.921, 6.801, 18.048], [2.522, 5.418, 18.774], [0.596, 7.989, 20.075], [5.809, 0.238, 18.826], [2.36, 0.665, 24.151], [2.358, 3.106, 24.102], [0.586, 9.26, 18.538], [7.618, 2.811, 20.056], [9.354, 0.666, 24.151], [2.36, 5.916, 24.152], [5.883, 4.947, 16.704], [7.449, 4.044, 18.436], [4.048, 9.376, 16.178], [2.35, 1.685, 20.326], [5.858, 8.356, 24.099], [7.609, 0.348, 22.325], [4.108, 5.594, 22.332], [2.406, 9.457, 20.438], [9.356, -0.77, 22.625], [4.098, 2.757, 20.079], [5.857, 5.913, 24.151], [9.358, 5.916, 24.15], [4.114, 8.319, 22.139], [4.106, 3.067, 22.143], [2.358, -0.77, 22.624], [9.392, 6.916, 19.982], [5.77, 9.476, 20.473], [0.607, 0.342, 22.341], [4.137, 8.038, 20.012], [4.11, 7.064, 23.724], [9.353, 9.4, 20.508], [2.359, 8.357, 24.093], [7.608, 1.814, 23.72], [2.313, 0.231, 18.818], [5.856, 1.679, 20.3], [7.608, 3.072, 22.138], [5.863, 0.663, 24.148], [7.608, 7.064, 23.725], [9.357, 3.107, 24.095], [5.861, -0.773, 22.623], [2.346, 6.914, 20.223], [9.303, 1.673, 20.262], [0.575, 2.754, 20.027], [5.835, 5.459, 18.729], [2.289, 4.222, 20.447], [0.608, 1.816, 23.728], [7.45, 6.86, 18.154], [2.359, 4.478, 22.628], [9.353, 8.357, 24.096], [4.173, 4.102, 18.616], [5.91, 4.242, 20.488], [4.242, 5.911, 15.401], [7.163, 8.516, 16.719], [-0.049, 4.49, 15.843], [4.173, 9.318, 18.376], [10.23, 5.515, 13.79], [9.29, 2.035, 13.144], [1.71, 4.944, 13.601], [0.887, 3.92, 18.221], [9.335, 0.2, 18.75], [9.514, 9.142, 16.352], [7.423, 1.507, 18.324], [5.762, 0.988, 14.272], [7.502, 9.422, 18.593], [0.639, 1.349, 18.509], [10.415, 7.526, 14.737], [3.609, 0.461, 14.889], [4.085, 1.362, 18.472], [9.344, 5.385, 18.2], [6.356, 2.886, 16.819], [6.192, 5.03, 12.383]]}, "run_times": ["melt and quench of 2 cells with the learned potential PET-MAD, 64 runs (164 atoms): 2,063 to 4,478 s each on 4 vCPUs (AMD EPYC, Intel Xeon).", "r²SCAN relaxation, 128 runs (164 atoms): 134 to 1,118 s each on 16 vCPUs (AMD EPYC, Intel Xeon).", "HSE06 single point, 4 runs (164 atoms): 460 to 933 s each on 16 vCPUs (AMD EPYC, Intel Xeon)."]}